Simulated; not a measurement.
{"formula": "Cu3Pt3Se8", "space_group": "R-3m", "property": "orbital make-up of the electronic states", "method": {"name": "r²SCAN, with Löwdin's projections of the states", "program": "our DFT code", "known_error": "In our tests on 61 crystals, our DFT code and VASP agreed within 0.05 eV on a centre and 1 point on a share nine times in ten, but another choice of orbitals often changes a share by 10 to 60% of itself, and typically moves a centre by 0.1 eV, or by 0.3 for an early metal's d and 0.7 for a metal's p."}, "notes": ["Our DFT code projects the states on free atoms' orbitals, made orthogonal by Löwdin's method, and our own script averages over energy, so counts and shares are approximate.", "A shell's centre is the mean energy of the middle 80% of its filled states, over all its element's atoms, and its marks are the means around their 10% and 90% points. Its count includes its share of the bonds, so a formally empty shell has one too.", "Energies are from the Fermi level, and states are counted down to −12 eV, or −17 for Se 4p. A shell may have gaps between its marks, so its centre is a mean and needn't be a level. Weight in a distant band can pull a mark far out, and the centre too.", "Densities of states are of both spins, and are converged to about 5%, except beside narrow peaks and in dips. Those at the Fermi level are averaged over about 0.1 eV, so beside a steep edge they take in its tail.", "The rest of the states lies in shells that aren't named, such as most elements' outer s, or in no orbital, as between the atoms. Most metals' empty p shells aren't projected on, so their neighbours' counts and shares take in part of that weight.", "These states are calculated without spin–orbit coupling, which would split Pt 5d and Se 4p."], "caution": "The crystal's structure or ground state is in some doubt; see the notes after the results.", "structure": {"cell": {"a": 7.455, "c": 18.395}, "sites": [["Cu", "3a", 0, 0, 0], ["Cu", "6c", 0, 0, 0.4255], ["Pt", "9d", 0.5, 0, 0.5], ["Se", "6c", 0, 0, 0.2378], ["Se", "18h", 0.1528, 0.8472, 0.0887]], "relaxed_in": "r²SCAN", "starting_structure": "a calculated one from the Alexandria database"}, "values": {"filled_shells": {"Cu 3d": {"electrons_per_atom": 9.7, "centre_eV": -2.4, "lower_mark_eV": -3.8, "upper_mark_eV": -1.3}, "Pt 5d": {"electrons_per_atom": 8.4, "centre_eV": -4.23, "lower_mark_eV": -6.1, "upper_mark_eV": -2.2}, "Se 4p": {"electrons_per_atom": 4.5, "centre_eV": -3.73, "lower_mark_eV": -6.3, "upper_mark_eV": -0.9}}, "states_at_the_fermi_level_per_eV_per_atom": 0.28, "mean_states_per_eV_per_atom_in_ranges_from_the_fermi_level": {"−1.5 to 0 eV": 0.57, "−0.3 to 0 eV": 0.37, "0 to 0.3 eV": 0.22, "0 to 1.5 eV": 0.37}, "shares_at_the_fermi_level_percent": {"Se 4p": 58, "Cu 3d": 33, "Pt 5d": 4, "the rest": 5}, "states_at_the_fermi_level_per_eV_per_atom_of_its_element": {"Cu 3d": 0.44, "Pt 5d": 0.049, "Se 4p": 0.28}}, "ground_state": {"method": "r²SCAN", "program": "our DFT code", "energy_above_hull_meV_per_atom": 29, "magnetic_order": "antiferromagnetic", "kind_of_order_is_decided_in_this_method": false}, "notes_on_the_results": {"notes": ["Within 1.5 eV of the Fermi level the density of states, per eV and atom and averaged over about 0.1 eV, is highest (0.99) at −1.40 eV. Within 1.5 eV of the Fermi level it is lowest (0.12) at +0.40 eV.", "The remaining notes are on the crystal's structure and ground state.", "The magnetic order is undecided, since the lowest states are too close to rank with confidence. Only some starts reach its moments, and DFT often gives such a metal moments that the real one lacks, so this one's may not be real."]}, "run_times": {"this_property": ["Our DFT code, r²SCAN single point with density of states (28 atoms, 108 k-points, 726-point k-mesh for the density of states, spin-polarised): 7.5 min on 16 vCPUs (AMD EPYC)."]}}